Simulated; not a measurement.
{"material": "P4/mmm MnPt(110) on Cmcm SrSn(010)", "family": "joints between two conductors", "design": {"substrate": "SrSn", "film": "MnPt", "fit": 1}, "method": "One abrupt interface between two stoichiometric slabs in vacuum, at 0 K, with the film strained to the substrate. Indices are on the axes of each space group's standard setting. Each crystal was relaxed beforehand in r²SCAN+rVV10 in VASP. The learned potential PET-MAD ranked its faces and endings, and with D3 chose the arrangement, and but for magnetic metals and some other magnets set the film's thinning and inner displacements and each slab's far face, which DFT holds as they are. r²SCAN+rVV10 in our DFT code (PAW, 480 eV, dipole correction) relaxed up to 6 Å on each side of the interface, and the same atoms of each slab alone, for up to three pairs of endings. The values are those of the pair with the highest work of separation less the cost of its two cuts, which is the potential's less what the bare slabs gain in DFT.", "check_against_measurements": {"summary": "The works were compared with published values for 30 pairs. The 6 pairs of solid elements, whose values rest on estimated surface energies, were 0.27 J/m² off (root mean square), but the 24 of a metal on a carbide, nitride or boride, mostly measured as liquid drops and then raised by 28% (the median by which the solid metals' calculated surface energies exceed their liquids' measured surface tensions), were 1.3 J/m² too high on average, and their differences hardly beat predicting none (1.15 against 1.26 J/m²). The work functions of 41 faces, nearly all of elements, were 0.31 eV off, and 0.11 eV too low on average. Works between other compounds, and the distance, are unchecked. About a fifth of the library was added after this comparison: most of its magnets, ordered alloys and semimetals, every crystal of over 24 atoms, and those with Pr, Nd or a noble gas.", "properties": {"work of separation": {"bar": "missed, with an error in a change of 1.18 J/m², against a bar of 0.45 and 1.44 for predicting no change", "least_change_taken_as_resolved": "1.45 J/m²"}, "contact potential": {"bar": "missed, with an error in a change of 0.41 eV, against a bar of 0.30 and 0.82 for predicting no change", "least_change_taken_as_resolved": "0.45 eV"}}}, "warnings": ["r²SCAN often makes a magnetic metal's moments too large, as it may MnPt's.", "Nothing tests how far the two crystals would react in time, or whether this interface could be grown. Other faces, endings or oxygen contents can give very different values."], "caution": "Some of these results are doubtful; see the notes after them.", "substrate": {"formula": "SrSn", "space_group": "Cmcm", "lattice_lengths_A": [5.071, 12.067, 4.5], "face": "(010)", "cells_in_the_ending": 1, "outer_planes_before_relaxing": "Sr, Sn at 0.7 Å, Sn at 2.6 Å", "on_the_relaxed_bare_face": "each element's outermost atom lies at a depth of 0.0 Å for Sr and 0.5 Å for Sn", "bare_work_function_eV": 2.07}, "film": {"formula": "MnPt", "space_group": "P4/mmm", "lattice_lengths_A": [2.826, 2.826, 3.649], "face": "(110)", "cells_in_the_ending": 1, "outer_planes_before_relaxing": "MnPt, MnPt at 2.0 Å", "on_the_relaxed_bare_face": "each element's outermost atom lies at a depth of 0.0 Å for Mn and 0.2 Å for Pt", "note": "The lattice lengths are the unstrained crystal's, and the bare levels the strained film's.", "bare_work_function_eV": 4.48}, "fit": "6 cells of MnPt(110) on 4 of SrSn(010), with [2-2-1] along [001], in 91.3 Å² and 104 atoms; the film is strained by +3.0% and +1.3% in the plane and −2.4% along its normal", "values": {"work_of_separation_J_per_m2": 1.6, "shortest_distance_across_A": 2.71, "contact_potential_eV": 2.41}, "standard_errors": {}, "definitions": {"work_of_separation_J_per_m2": "The energy to part the interface into two relaxed slabs, with the film still strained.", "shortest_distance_across_A": "The shortest distance between an atom of the substrate and one of the film.", "contact_potential_eV": "The film's work function less the substrate's, on the bare faces that join."}, "search": ["the learned potential PET-MAD, with D3's dispersion, relaxed 32 placings, and has a work of separation of 1.73 J/m² for this one", "SrSn ends, before relaxing and in one cell of its face, in Sr, Sn at 0.7 Å, Sn at 2.6 Å", "MnPt ends, before relaxing and in one cell of its face, in MnPt, MnPt at 2.0 Å", "MnPt's (110) is (100) on the fcc-like axes that are often used for it", "the potential has no spin, and was given V in place of Mn", "in the search, magnetic MnPt kept its bulk's structure throughout"], "other_endings": [], "bonding": "shortest distance across 2.71 Å (Mn–Sn, the film's atom first); contacts within 1.17 times their covalent radii and 0.7 Å of both atoms' shortest: Mn–Sn 5.5 per nm² at 2.71–3.25 Å, Pt–Sn 5.5 per nm² at 2.73–3.10 Å, Pt–Sr 5.5 per nm² at 2.86–3.19 Å, Mn–Sr 6.6 per nm² at 3.02–3.58 Å", "magnetism": ["bulk MnPt is antiferromagnetic, with 4.0 µB on Mn, which came lowest from 6 collinear starts in VASP's r²SCAN before it was relaxed, by 72 meV for each magnetic atom; longer and non-collinear orders weren't tried, and the real crystal's may differ", "in our DFT code's spheres, which differ from VASP's, its magnetic atoms nearest the interface have 4.0 to 4.3 µB on Mn, against 4.3 µB on Mn at the bare face; inside the slab they have 4.0 µB on Mn", "MnPt's cells are counted as magnetic ones, and its slab's moments needn't cancel", "with spins started as in the bulk, the joined cell has −0.8 µB, and its parts −0.1"], "moments_of_the_structures_atoms_bohr_magnetons": [-0.0, -0.0, -0.0, -0.01, -0.0, -0.01, -0.01, -0.01, -0.0, -0.0, 0.0, -0.0, 0.0, 0.02, -0.04, -0.0, -0.0, 0.0, 0.0, -0.0, 0.0, -0.01, -0.02, -0.02, -0.0, -0.0, -0.0, 0.0, -0.01, 0.01, -0.04, -0.01, -0.01, -4.26, 4.05, -0.05, 0.02, -4.05, 4.03, -0.04, 0.06, -3.94, 4.03, 0.01, -0.01, -4.26, 4.05, -0.05, 0.03, -4.04, 4.04, -0.03, 0.03, -4.03, 4.27, 0.01, -0.01, -4.26, 4.05, -0.05, 0.03, -4.03, 4.04, -0.04, 0.03, -4.0, 4.04, 0.06, -0.0, -4.26, 4.05, -0.05, 0.02, -4.04, 4.04, -0.04, 0.05, -4.01, 4.1, 0.02, -0.01, -4.26, 4.05, -0.05, 0.03, -4.05, 4.02, -0.03, 0.06, -3.95, 4.17, 0.02, -0.01, -4.26, 4.05, -0.05, 0.03, -4.04, 4.04, -0.02, 0.05, -3.97, 4.17, 0.01], "structure": {"cell_A": [[-8.999, 0.0, 0.0], [-4.5, -10.142, 0.0], [0.0, 0.0, 34.56]], "symbols": "Sr Sn Sn Sr Sr Sn Sn Sr Sr Sn Sn Sr Sr Sn Sn Sr Sr Sn Sn Sr Sr Sn Sn Sr Sr Sn Sn Sr Sr Sn Sn Sr Pt Mn Mn Pt Pt Mn Mn Pt Pt Mn Mn Pt Pt Mn Mn Pt Pt Mn Mn Pt Pt Mn Mn Pt Pt Mn Mn Pt Pt Mn Mn Pt Pt Mn Mn Pt Pt Mn Mn Pt Pt Mn Mn Pt Pt Mn Mn Pt Pt Mn Mn Pt Pt Mn Mn Pt Pt Mn Mn Pt Pt Mn Mn Pt Pt Mn Mn Pt Pt Mn Mn Pt", "substrate_atoms": 32, "positions_from_the_learned_potential_A": [[-7.87, -2.53, 6.62], [-10.12, -10.14, 7.13], [-7.87, -5.07, 9.08], [-5.63, -2.53, 9.79], [-7.87, -5.09, 12.55], [-5.72, -2.58, 13.16], [-7.79, -2.72, 15.55], [-5.37, -0.27, 15.51], [-3.37, -2.53, 6.62], [-5.62, -10.14, 7.13], [-3.37, -5.07, 9.08], [-1.13, -2.53, 9.79], [-3.34, -5.06, 12.39], [-1.13, -2.48, 13.51], [-2.92, -2.15, 16.16], [-5.34, -9.8, 15.53], [-7.87, -7.6, 6.62], [-5.62, -5.07, 7.13], [-7.87, -10.14, 9.08], [-5.63, -7.6, 9.79], [-7.81, -10.14, 12.48], [-5.59, -7.57, 13.09], [-7.76, -7.53, 15.27], [-5.27, -5.14, 15.48], [-3.37, -7.6, 6.62], [-10.12, -5.07, 7.13], [-12.37, -10.14, 9.08], [-10.12, -7.6, 9.79], [-12.34, -10.13, 12.45], [-10.1, -7.64, 13.4], [-11.73, -7.83, 16.14], [-10.15, -5.08, 15.65], [-11.59, -7.88, 27.94], [-5.22, -7.04, 27.94], [-3.34, -6.19, 25.99], [-4.47, -8.73, 25.99], [-11.59, -7.88, 24.04], [-5.22, -7.04, 24.04], [-3.34, -6.19, 22.09], [-4.47, -8.73, 22.09], [-11.59, -7.88, 20.14], [-5.22, -7.04, 20.14], [-3.34, -6.19, 18.19], [-4.47, -8.73, 18.19], [-6.34, -9.57, 27.94], [-8.97, -8.73, 27.94], [-7.09, -7.88, 25.99], [-3.72, -0.28, 25.99], [-6.34, -9.57, 24.04], [-8.97, -8.73, 24.04], [-7.09, -7.88, 22.09], [-3.72, -0.28, 22.09], [-6.34, -9.57, 20.14], [-8.97, -8.73, 20.14], [-7.09, -7.88, 18.19], [-3.72, -0.28, 18.19], [-5.59, -1.12, 27.94], [-8.22, -0.28, 27.94], [-10.84, -9.57, 25.99], [-7.47, -1.97, 25.99], [-5.59, -1.12, 24.04], [-8.22, -0.28, 24.04], [-10.84, -9.57, 22.09], [-7.47, -1.97, 22.09], [-5.59, -1.12, 20.14], [-8.22, -0.28, 20.14], [-10.84, -9.57, 18.19], [-7.47, -1.97, 18.19], [-9.34, -2.81, 27.94], [-2.97, -1.97, 27.94], [-1.09, -1.12, 25.99], [-2.22, -3.66, 25.99], [-9.34, -2.81, 24.04], [-2.97, -1.97, 24.04], [-1.09, -1.12, 22.09], [-2.22, -3.66, 22.09], [-9.34, -2.81, 20.14], [-2.97, -1.97, 20.14], [-1.09, -1.12, 18.19], [-2.22, -3.66, 18.19], [-4.09, -4.5, 27.94], [-6.72, -3.66, 27.94], [-4.84, -2.81, 25.99], [-5.97, -5.35, 25.99], [-4.09, -4.5, 24.04], [-6.72, -3.66, 24.04], [-4.84, -2.81, 22.09], [-5.97, -5.35, 22.09], [-4.09, -4.5, 20.14], [-6.72, -3.66, 20.14], [-4.84, -2.81, 18.19], [-5.97, -5.35, 18.19], [-7.84, -6.19, 27.94], [-10.47, -5.35, 27.94], [-8.59, -4.5, 25.99], [-9.72, -7.04, 25.99], [-7.84, -6.19, 24.04], [-10.47, -5.35, 24.04], [-8.59, -4.5, 22.09], [-9.72, -7.04, 22.09], [-7.84, -6.19, 20.14], [-10.47, -5.35, 20.14], [-8.59, -4.5, 18.19], [-9.72, -7.04, 18.19]], "relaxed_positions_A": [[-7.87, -2.53, 6.62], [-10.12, -10.14, 7.13], [-7.87, -5.07, 9.08], [-5.63, -2.53, 9.79], [-7.81, -5.06, 12.58], [-5.54, -2.56, 13.28], [-7.75, -2.62, 15.4], [-5.34, -0.13, 15.57], [-3.37, -2.53, 6.62], [-5.62, -10.14, 7.13], [-3.37, -5.07, 9.08], [-1.13, -2.53, 9.79], [-3.33, -5.07, 12.51], [-1.12, -2.49, 13.53], [-3.06, -2.43, 15.93], [-5.42, -9.86, 15.57], [-7.87, -7.6, 6.62], [-5.62, -5.07, 7.13], [-7.87, -10.14, 9.08], [-5.63, -7.6, 9.79], [-7.8, -10.1, 12.5], [-5.5, -7.61, 13.06], [-7.77, -7.59, 14.97], [-5.46, -5.24, 15.66], [-3.37, -7.6, 6.62], [-10.12, -5.07, 7.13], [-12.37, -10.14, 9.08], [-10.12, -7.6, 9.79], [-12.3, -10.18, 12.53], [-10.17, -7.62, 13.27], [-11.87, -7.76, 16.18], [-10.02, -5.16, 15.67], [-11.65, -7.89, 27.95], [-5.28, -7.04, 27.95], [-3.4, -6.2, 26.0], [-4.53, -8.73, 26.0], [-11.65, -7.89, 24.05], [-5.28, -7.04, 24.05], [-3.4, -6.19, 22.11], [-4.53, -8.75, 22.11], [-11.66, -7.87, 20.19], [-5.28, -7.09, 20.18], [-3.45, -6.1, 18.24], [-4.59, -8.69, 18.22], [-6.4, -9.58, 27.95], [-9.03, -8.73, 27.95], [-7.15, -7.89, 26.0], [-3.78, -0.28, 26.0], [-6.4, -9.58, 24.05], [-9.03, -8.73, 24.05], [-7.16, -7.9, 22.09], [-3.79, -0.27, 22.08], [-6.41, -9.57, 20.1], [-9.01, -8.76, 20.04], [-7.23, -7.86, 17.92], [-3.72, -0.38, 18.15], [-5.65, -1.13, 27.95], [-8.28, -0.28, 27.95], [-10.9, -9.58, 26.0], [-7.53, -1.97, 26.0], [-5.65, -1.13, 24.05], [-8.28, -0.28, 24.05], [-10.9, -9.59, 22.08], [-7.54, -1.96, 22.1], [-5.65, -1.13, 20.09], [-8.28, -0.3, 20.09], [-10.98, -9.54, 18.28], [-7.48, -1.91, 18.03], [-9.4, -2.82, 27.95], [-3.03, -1.97, 27.95], [-1.15, -1.13, 26.0], [-2.28, -3.66, 26.0], [-9.4, -2.82, 24.05], [-3.03, -1.97, 24.05], [-1.16, -1.11, 22.08], [-2.25, -3.65, 22.11], [-9.38, -2.83, 20.15], [-3.03, -1.97, 20.14], [-1.14, -1.21, 18.24], [-2.25, -3.68, 18.21], [-4.15, -4.51, 27.95], [-6.78, -3.66, 27.95], [-4.9, -2.82, 26.0], [-6.03, -5.35, 26.0], [-4.15, -4.51, 24.05], [-6.78, -3.66, 24.05], [-4.91, -2.8, 22.11], [-6.04, -5.35, 22.08], [-4.11, -4.46, 20.2], [-6.78, -3.57, 20.15], [-4.91, -2.87, 18.13], [-6.02, -5.35, 18.46], [-7.9, -6.2, 27.95], [-10.53, -5.35, 27.95], [-8.65, -4.51, 26.0], [-9.78, -7.04, 26.0], [-7.9, -6.2, 24.05], [-10.53, -5.35, 24.05], [-8.64, -4.53, 22.09], [-9.78, -7.06, 22.11], [-7.98, -6.27, 20.11], [-10.51, -5.37, 20.11], [-8.52, -4.45, 18.22], [-9.85, -7.04, 18.15]], "largest_force_eV_per_A": 0.073}, "notes_on_the_results": {"warnings": ["The crystals have begun to react or mix, and the values include that. These atoms have lost at least half of their shortest bonds to their own crystal, and are bonded to the other: 1 Sn of SrSn (from Sn to Mn)."]}, "run_times": ["structure search with the learned potential PET-MAD and D3 (104 atoms): 92 s on 16 vCPUs (Intel Xeon).", "r²SCAN+rVV10 relaxation of a slab in our DFT code, 2 runs (72 to 104 atoms): 103 to 2,164 s each on 16 vCPUs (AMD EPYC, Intel Xeon).", "r²SCAN+rVV10 single point of a slab in our DFT code (104 atoms): 290 s on 60 vCPUs (AMD EPYC).", "r²SCAN+rVV10 relaxation of a slab in our DFT code (32 atoms): 38 s on 16 vCPUs (AMD EPYC).", "r²SCAN+rVV10 single point of a slab in our DFT code (32 atoms): 183 s on 16 vCPUs (Intel Xeon).", "r²SCAN+rVV10 single point of a slab in our DFT code (72 atoms): 186 s on 16 vCPUs (AMD EPYC)."]}